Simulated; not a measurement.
{"formula": "Pd3In", "space_group": "Pm-3m", "property": "optical response and colour of a metal", "method": {"name": "r²SCAN", "program": "dft", "known_error": "In our tests on 21 metals, its reflectance near 633 nm missed the measured one by 4 percentage points in the median, but by 19 to 28 in copper, TiN and AuAl₂, and in an earlier test by 38 in VN."}, "notes": ["The spectrum is that of independent particles, without local fields or spin–orbit coupling. The free electrons' damping isn't calculated, but taken as 0.1 eV. The transitions between bands are smeared by 0.1 eV, and their lifetimes, which would smooth peaks and dips, are left out.", "A reflectance is a flat surface's at normal incidence, and the colour is that of its mirror reflection in daylight. They and ε are means over polarisations. The film is free-standing and has that mean ε, and the sunlight is AM1.5G. The sphere is far smaller than the wavelength, and a value for a range is a mean over photon energy.", "The lowest plasmon is taken as the first energy at which ε₁ rises through zero with an ε₂ under 2, or under 5 if that zero is sharp.", "The remaining notes are on the crystal's structure and ground state.", "A real form can lie above another if it is made at high pressure or temperature. DFT can also misrank two forms, as r²SCAN puts rutile above anatase, and hcp Co above bcc."], "caution": "The crystal's structure or ground state is in some doubt; see the notes after the results.", "structure": {"cell": {"a": 3.999}, "sites": [["Pd", "3c", 0, 0.5, 0.5], ["In", "1a", 0, 0, 0]], "relaxed_in": "r²SCAN", "starting_structure": "a calculated one from the Materials Project"}, "values": {"unscreened_plasma_energy_of_free_electrons_eV": 5.42, "lowest_plasmon_eV": null, "interband_onset_eV": null, "reflectance_percent": {"450 nm": 59, "550 nm": 67, "633 nm": 68, "650 nm": 68}, "permittivity_at_633_nm": {"ε1": -13, "ε2": 28}, "interband_ε2": {"0.5 eV": 31, "0.75 eV": 23, "1 eV": 26, "1.25 eV": 22, "1.5 eV": 33, "2 eV": 25, "3 eV": 10, "5 eV": 5.3}, "plasmonic_quality_−ε1/ε2_at_633_nm": 0.47, "colour_CIELAB": {"L*": 85, "a*": -1, "b*": 7, "C*": 7}, "sunlight_absorbed_by_an_opaque_piece_percent": 36, "daylight_through_a_10_nm_film_percent": 21, "absorption_of_a_small_sphere_in_water_um2_per_um3": {"400 to 700 nm": 17, "700 to 1350 nm": 4.5}, "mean_interband_ε2_from_800_to_2500_nm": 25}, "ground_state": {"method": "r²SCAN", "program": "dft", "energy_above_hull_meV_per_atom": 30, "magnetic_order": "none"}, "notes_on_the_results": {"notes": ["The mean ε₁ first rises through zero at 1.19 eV, but with an ε₂ of 23 that is too damped to count as a plasmon. The mean ε has no plasmon up to 24 eV.", "Up to 8 eV, the mean ε₂ of the transitions between bands has local peaks of 38 at 1.7 eV and 8.3 at 4.4 eV. It is already over 1 at 0.3 eV, the lowest energy that is looked at, so no onset is given.", "Between 0.5 and 5 eV, a small sphere of it in water absorbs with its most prominent peak at 3.81 eV, where its cross-section for each volume is 64 μm² per μm³ and ε is −2.2 + 6.1i. By 5 eV that cross-section has risen further, to 94. The sphere's plasmon needs ε₁ near −3.5 and a small ε₂.", "The remaining notes are on the crystal's structure and ground state.", "The crystal lies 30 meV per atom above another structure of this formula, one from the Materials Project in space group I4/mmm."]}, "run_times": {"this_property": ["r²SCAN single point with independent-particle optics (4 atoms, 11×11×11 k-mesh, 35 empty bands): 5.7 min on 4 vCPUs (Intel Xeon)."]}}